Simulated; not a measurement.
{"formula": "Y3NiSe2", "space_group": "Immm", "property": "electric field gradients and quadrupole couplings", "method": {"name": "r²SCAN", "program": "our DFT code", "known_error": "These runs use our DFT code's usual PAW data, as the ground state did."}, "notes": ["The gradients are for atoms at rest. Vzz is the tensor's principal value of largest size. A coupling is the size of eQVzz/h, for the isotope's tabulated quadrupole moment Q (Stone, IAEA, INDC(NDS)-0833, 2021). A site's number counts its element's sites in the structure's order.", "The gradients are those of the magnetic state, whose order, uneven filling of the orbitals or slight distortion can give a site a gradient or an asymmetry that the structure's symmetry forbids. Where it makes a site's atoms differ, the largest is given. An NQR line leaves out the hyperfine field of that order, which would split it."], "caution": "Some of these results are doubtful; see the notes after them.", "structure": {"cell": {"a": 3.926, "b": 5.766, "c": 12.577}, "sites": [["Y", "2a", 0, 0, 0], ["Y", "4i", 0, 0, 0.3526], ["Ni", "2d", 0.5, 0, 0.5], ["Se", "4j", 0.5, 0, 0.1733]], "relaxed_in": "r²SCAN", "starting_structure": "a calculated one from the Alexandria database"}, "values": {"sites": {"Y1": {"Vzz_1e21_V_per_m2": -6.5, "asymmetry": 0.19}, "Y2": {"Vzz_1e21_V_per_m2": -2.57, "asymmetry": 0.6}, "Ni": {"Vzz_1e21_V_per_m2": -4.37, "asymmetry": 0.16, "Vzz_axis": "along b (towards a neighbouring Y)", "isotope": "61Ni", "quadrupole_coupling_size_MHz": 17.1, "highest_NQR_line_MHz": 8.59}, "Se": {"Vzz_1e21_V_per_m2": 2.99, "asymmetry": 0.48}}}, "ground_state": {"method": "r²SCAN", "program": "our DFT code", "energy_above_hull_meV_per_atom": 78, "magnetic_order": "antiferromagnetic"}, "notes_on_the_results": {"notes": ["The gradient at Ni is less sure than the known error says. In our repeats of gradients over 0.3 × 10²¹ V/m² that passed our other checks, our DFT code's and VASP's sizes differed by over a quarter at 17 of 48 sites of Ni, against 4% of the sites of most other elements.", "At Y1, Y2 and Se, a coarser mesh of k-points may change the gradient by up to a quarter, or by 0.04 × 10²¹ V/m² where it is small.", "The remaining notes are on the crystal's structure and ground state.", "Only some starts reach its moments, and DFT often gives such a metal moments that the real one lacks, so this one's may not be real."]}, "run_times": {"this_property": ["Our DFT code, r²SCAN single point with electric field gradients (12 atoms, 672 k-points, spin-polarised): 93 s on 16 vCPUs (Intel Xeon).", "Our DFT code, r²SCAN single point with electric field gradients on a coarser k-mesh as a check (12 atoms, 360 k-points, spin-polarised): 78 s on 16 vCPUs (Intel Xeon).", "Together these used 46 vCPU-minutes."]}}